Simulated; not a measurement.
{"material": "amorphous SiO₂/largely crystalline HfO₂ with an oxide layer of Pm, at 3.6×10¹⁴ cations/cm²", "family": "thinner and thicker dipole layers between amorphous silica and largely crystalline hafnia", "design": {"dopant": "Pm", "codopant": null, "share": 50, "cations": 4}, "added_cations_1e14_per_cm2": {"Pm": 3.63}, "method": "Learned potentials made this structure. NEP89 quenched the two films, and PET-MAD relaxed them, and then, with every mass set to 25 u, melted the middle of the stack at 5000 K, held it at 3200 K for 4.5 ps, cooled it to 1400 K in 9 ps and then to 100 K, and relaxed it. r²SCAN in our DFT code at 500 eV (PAW, Γ point, dipole correction) then relaxed it for up to 12 steps, towards 0.12 eV/Å. Atoms tagged 0 stayed where the potentials put them, and those tagged 2 moved as one body. The undoped stacks' and crystalline oxides' values were calculated beforehand in our DFT code, with the same PAW files. A threshold shift is the vacuum step of a blank, which is the same stack with a layer of HfO₂, less this stack's. The learned potential is poor for open 4f shells, so it melted La in place of Pm, and only the DFT relaxation tells the two apart. There Pm is trivalent, with its 4f electrons held in the core, so their levels are left out of the gap. The blank's layer has as many cations as this one. What HSE06 adds to the blank is taken from a blank with eight. No cell was tested for whether bonds still join the silica to the hafnia.", "check_against_measurements": "At this dose the method failed its check. With La, Al and Y, mean shifts from the blank were 0.165 V off, where predicting no shift gives 0.166, though the three came out in the measured order. From the stack with no layer, which wasn't the check's zero, they were 0.05 V off. The measured values were interpolated or scaled from other doses, and the other elements and quantities are unchecked at this one. No measured shift was compared for Pm.", "limits": "There is no silicon channel, gate metal or fixed charge, and the layer was put at the interface by hand. The potentials have no explicit long-range electrostatics. PET-MAD's energies favour large dipoles more than r²SCAN's do, so it probably exaggerates differences between layers. The slab's free faces can set its gap. The melt's height is fixed by an assumed volume for each oxide, which the added thickness mostly repeats.", "note": "This is one small glass. Its step scatters from glass to glass by 0.6 to 1.2 V, depending on the layer, so only the mean of many is a prediction. A state's shares are as our DFT code divides it among the atoms, and another division would give other shares.", "caution": "Some of these results are doubtful; see the notes after them.", "zero_of_the_shifts": "The blank only adds HfO₂ to HfO₂, which should shift nothing, yet its vacuum step lies 0.21 ± 0.05 V from that of the stack with no layer, for an unknown cause. So the zero of these shifts is unsure by about that much, and those from the blank were mostly more negative than the measured ones.", "threshold_shift_of_all_cells_V": {"mean": -0.421, "standard_error": 0.082, "cells": 128, "mean_from_the_stack_with_no_layer": -0.207}, "r2SCAN": {"vacuum_step_hafnia_less_silica_eV": -1.268, "slab_gap_eV": 4.069, "highest_filled_state_shares": {"Si": 0.03, "O": 0.95, "Hf": 0.01, "Pm": 0.0}, "lowest_empty_state_shares": {"Si": 0.01, "O": 0.46, "Hf": 0.49, "Pm": 0.04}, "threshold_shift_V": -0.319, "largest_force_left_eV_per_angstrom": 0.102, "dopants": {"Pm": {"effective_coordination_number": 5.07, "oxygen_bond_angstrom": 2.363, "share_of_its_oxygens_on_Si": 0.79, "share_of_its_oxygens_on_Hf": 0.37}}, "Si_O_Si_bridges": 41, "oxygens_on_one_Si": 14, "O_O_bonds": 0}, "structure_from_the_learned_potentials": {"cell_angstrom": [10.5, 10.5, 28.0], "elements": "Si Si Si Si O Si O O O O O O O O Si O Si O O O O Si Si O Si O Si Si O Si O Si O O Si O O Si Si O Si O O O Si O Si O O O O O O O O Si O O O Si O O O O O O Si O O O Si O O O O Hf Hf Hf O O Hf O Hf O Hf O O Hf O O Hf Hf O O Hf Hf O O Hf Hf O O O O Hf O O Hf O Hf O O Hf O O O O O O O Hf O O O O Hf Hf O O O O O Hf Hf O O O O O O O O Hf Hf O Pm O O O O O Pm Pm Pm", "tags": "1011010101001010100110011001000000101001000111001101111100101101010111101222222221111221111221211111112211122121212122121112112122111222121222221111111111", "positions_angstrom": [[7.126, 9.223, 10.532], [0.029, 0.477, 6.275], [2.662, 3.079, 11.654], [1.986, 0.574, 9.945], [0.359, 4.674, 5.636], [7.092, 2.841, 10.965], [9.82, 3.483, 7.658], [7.338, 9.615, 12.141], [0.684, 6.24, 7.846], [7.092, 7.63, 10.544], [0.181, 1.954, 5.624], [3.672, 9.9, 7.927], [10.255, 7.57, 10.154], [10.15, 7.222, 5.647], [4.689, 3.83, 9.552], [7.643, 7.976, 5.725], [10.298, 6.24, 9.246], [6.54, 6.491, 7.523], [8.519, 3.264, 5.355], [5.796, 9.988, 9.881], [3.75, 3.309, 12.864], [5.299, 6.483, 8.535], [2.772, 0.63, 7.326], [1.282, 3.676, 12.265], [8.202, 0.482, 12.446], [7.267, 3.893, 7.577], [9.726, 9.904, 8.796], [1.424, 5.976, 14.465], [4.418, 3.445, 8.026], [9.18, 8.419, 6.152], [9.658, 9.838, 5.476], [4.358, 3.107, 6.456], [4.987, 6.878, 5.444], [2.139, 1.494, 8.554], [9.036, 8.54, 14.895], [1.559, 10.446, 6.484], [3.281, 3.833, 10.364], [0.732, 6.16, 6.216], [6.57, 6.749, 5.935], [4.745, 7.84, 9.262], [3.713, 6.039, 6.107], [9.44, 8.628, 7.77], [3.912, 6.239, 7.711], [5.672, 2.726, 10.166], [4.372, 9.399, 9.337], [0.461, 5.164, 10.325], [8.556, 4.02, 8.532], [9.779, 0.637, 7.72], [3.12, 9.91, 10.299], [0.69, 4.677, 15.151], [2.232, 6.563, 5.714], [7.596, 1.37, 11.253], [5.438, 5.291, 9.642], [10.398, 9.47, 14.741], [8.255, 3.361, 9.942], [0.342, 4.974, 11.926], [7.074, 5.351, 5.284], [8.817, 5.601, 8.855], [7.675, 3.459, 15.497], [9.993, 3.36, 6.047], [6.915, 3.707, 12.278], [8.933, 7.607, 13.577], [3.708, 4.437, 5.759], [0.581, 10.204, 9.77], [3.584, 1.677, 6.367], [9.414, 4.665, 12.569], [7.146, 3.866, 5.953], [2.187, 1.571, 11.218], [0.969, 6.222, 12.833], [8.462, 9.848, 9.785], [4.212, 4.687, 13.742], [5.812, 2.971, 5.722], [2.816, 3.033, 17.37], [0.755, 6.653, 22.663], [7.758, 6.652, 22.656], [4.258, 0.034, 21.185], [6.007, 2.698, 22.286], [7.757, 0.036, 21.187], [6.007, 4.169, 20.893], [9.509, 6.697, 20.7], [9.506, 2.698, 22.292], [1.184, 7.371, 15.19], [4.228, 9.466, 17.534], [7.961, 2.698, 18.504], [0.905, 9.005, 16.505], [6.008, 6.696, 20.7], [9.508, 4.169, 20.902], [4.211, 4.505, 17.066], [10.178, 2.566, 16.625], [4.261, 5.539, 18.961], [7.752, 9.453, 17.212], [7.758, 5.284, 21.183], [7.753, 3.846, 22.713], [7.666, 5.531, 19.068], [0.758, 5.286, 21.188], [7.581, 4.302, 17.337], [4.266, 0.544, 18.973], [6.03, 5.639, 17.031], [0.826, 4.174, 17.322], [2.318, 1.45, 18.565], [2.971, 5.572, 14.259], [5.27, 5.667, 13.096], [2.504, 1.449, 20.703], [2.506, 9.422, 20.902], [9.68, 1.462, 18.424], [0.744, 2.788, 18.849], [0.768, 0.275, 19.124], [0.755, 0.036, 21.189], [6.009, 1.446, 20.703], [6.006, 6.956, 18.604], [2.503, 6.7, 20.705], [9.443, 5.185, 17.242], [4.257, 5.284, 21.184], [4.711, 3.949, 15.131], [4.259, 6.651, 22.658], [4.219, 8.148, 19.04], [9.506, 9.42, 20.897], [4.258, 3.844, 22.711], [2.841, 8.176, 16.939], [6.008, 9.418, 20.896], [6.21, 1.543, 18.628], [9.622, 10.373, 17.184], [6.031, 0.434, 16.932], [0.756, 1.403, 22.663], [2.4, 0.094, 17.009], [9.5, 6.784, 18.5], [2.507, 2.698, 22.289], [5.881, 8.394, 17.13], [7.756, 9.094, 22.713], [0.754, 9.096, 22.714], [7.855, 8.0, 18.674], [0.779, 5.541, 19.032], [2.488, 6.912, 18.564], [2.506, 7.948, 22.29], [4.258, 9.093, 22.712], [0.757, 3.846, 22.716], [7.903, 1.312, 13.818], [7.757, 1.403, 22.662], [0.673, 7.971, 18.283], [4.256, 1.402, 22.658], [2.507, 4.17, 20.9], [9.506, 1.449, 20.706], [6.007, 7.946, 22.286], [9.506, 7.947, 22.286], [7.707, 9.41, 15.192], [9.671, 2.917, 14.341], [9.78, 0.236, 12.375], [2.45, 5.54, 17.071], [5.65, 3.106, 17.524], [9.251, 7.904, 16.457], [7.741, 0.227, 18.993], [7.309, 6.041, 12.218], [6.092, 2.01, 14.934], [0.098, 8.63, 12.178]]}, "structure_after_r2SCAN": {"cell_angstrom": [10.5, 10.5, 28.0], "elements": "Si Si Si Si O Si O O O O O O O O Si O Si O O O O Si Si O Si O Si Si O Si O Si O O Si O O Si Si O Si O O O Si O Si O O O O O O O O Si O O O Si O O O O O O Si O O O Si O O O O Hf Hf Hf O O Hf O Hf O Hf O O Hf O O Hf Hf O O Hf Hf O O Hf Hf O O O O Hf O O Hf O Hf O O Hf O O O O O O O Hf O O O O Hf Hf O O O O O Hf Hf O O O O O O O O Hf Hf O Pm O O O O O Pm Pm Pm", "tags": "1011010101001010100110011001000000101001000111001101111100101101010111101222222221111221111221211111112211122121212122121112112122111222121222221111111111", "positions_angstrom": [[7.163, 9.198, 10.523], [0.029, 0.477, 6.275], [2.563, 3.143, 11.551], [1.975, 0.577, 9.944], [0.359, 4.674, 5.636], [6.972, 2.814, 10.966], [9.82, 3.483, 7.658], [7.663, 9.556, 12.088], [0.684, 6.24, 7.846], [7.135, 7.611, 10.524], [0.181, 1.954, 5.624], [3.672, 9.9, 7.927], [10.22, 7.604, 10.064], [10.15, 7.222, 5.647], [4.612, 3.869, 9.542], [7.643, 7.976, 5.725], [10.285, 6.26, 9.202], [6.54, 6.491, 7.523], [8.519, 3.264, 5.355], [5.797, 9.954, 9.955], [3.68, 3.414, 12.711], [5.299, 6.483, 8.535], [2.772, 0.63, 7.326], [1.181, 3.719, 12.184], [8.262, 0.572, 12.392], [7.267, 3.893, 7.577], [9.726, 9.904, 8.796], [1.342, 6.043, 14.219], [4.418, 3.445, 8.026], [9.18, 8.419, 6.152], [9.658, 9.838, 5.476], [4.358, 3.107, 6.456], [4.987, 6.878, 5.444], [2.139, 1.494, 8.554], [8.903, 8.36, 14.638], [1.559, 10.446, 6.484], [3.152, 3.911, 10.253], [0.732, 6.16, 6.216], [6.57, 6.749, 5.935], [4.744, 7.845, 9.254], [3.713, 6.039, 6.107], [9.44, 8.628, 7.77], [3.912, 6.239, 7.711], [5.531, 2.743, 10.221], [4.37, 9.401, 9.352], [0.448, 5.161, 10.224], [8.556, 4.02, 8.532], [9.779, 0.637, 7.72], [3.13, 9.944, 10.3], [0.706, 4.664, 14.84], [2.232, 6.563, 5.714], [7.408, 1.316, 11.241], [5.431, 5.289, 9.636], [10.245, 9.292, 14.345], [8.128, 3.392, 9.955], [0.24, 5.011, 11.804], [7.074, 5.351, 5.284], [8.817, 5.601, 8.855], [7.783, 3.731, 15.101], [9.993, 3.36, 6.047], [6.797, 3.576, 12.364], [8.75, 7.364, 13.379], [3.708, 4.437, 5.759], [0.577, 10.192, 9.767], [3.584, 1.677, 6.367], [9.297, 4.631, 12.371], [7.146, 3.866, 5.953], [2.154, 1.608, 11.186], [0.766, 6.326, 12.648], [8.449, 9.874, 9.744], [4.134, 4.876, 13.431], [5.812, 2.971, 5.722], [2.848, 3.113, 17.061], [0.748, 6.746, 22.276], [7.752, 6.746, 22.269], [4.251, 0.127, 20.798], [6.001, 2.792, 21.899], [7.751, 0.129, 20.8], [6.001, 4.262, 20.506], [9.503, 6.791, 20.313], [9.5, 2.791, 21.905], [1.06, 7.339, 15.068], [4.202, 9.556, 17.132], [7.965, 2.768, 18.09], [0.842, 9.076, 16.174], [6.002, 6.79, 20.313], [9.502, 4.262, 20.515], [4.222, 4.599, 16.772], [10.202, 2.584, 16.263], [4.259, 5.63, 18.612], [7.688, 9.528, 16.848], [7.752, 5.377, 20.796], [7.747, 3.939, 22.326], [7.673, 5.631, 18.696], [0.751, 5.379, 20.801], [7.6, 4.406, 16.979], [4.261, 0.626, 18.572], [6.04, 5.74, 16.698], [0.839, 4.24, 16.98], [2.306, 1.517, 18.18], [2.893, 5.787, 13.863], [5.186, 5.779, 12.682], [2.498, 1.542, 20.316], [2.5, 9.515, 20.515], [9.67, 1.513, 18.023], [0.724, 2.849, 18.483], [0.754, 0.337, 18.732], [0.749, 0.129, 20.802], [6.003, 1.539, 20.316], [5.999, 7.067, 18.241], [2.497, 6.793, 20.318], [9.475, 5.228, 16.927], [4.251, 5.378, 20.797], [4.693, 4.225, 14.822], [4.253, 6.744, 22.272], [4.188, 8.251, 18.654], [9.5, 9.514, 20.51], [4.252, 3.937, 22.324], [2.81, 8.272, 16.563], [6.002, 9.511, 20.509], [6.208, 1.624, 18.205], [9.609, 10.389, 16.781], [6.049, 0.534, 16.516], [0.75, 1.497, 22.276], [2.356, 0.187, 16.607], [9.474, 6.866, 18.137], [2.501, 2.791, 21.902], [5.846, 8.476, 16.769], [7.749, 9.188, 22.326], [0.748, 9.189, 22.327], [7.816, 8.111, 18.353], [0.794, 5.634, 18.659], [2.466, 7.01, 18.178], [2.5, 8.041, 21.903], [4.252, 9.186, 22.326], [0.751, 3.939, 22.329], [7.946, 1.322, 13.784], [7.751, 1.496, 22.275], [0.653, 8.068, 17.942], [4.25, 1.495, 22.271], [2.501, 4.264, 20.513], [9.5, 1.542, 20.319], [6.001, 8.04, 21.899], [9.5, 8.04, 21.899], [7.62, 9.291, 14.87], [9.693, 2.932, 14.053], [9.852, 0.541, 12.228], [2.467, 5.614, 16.704], [5.702, 3.18, 17.048], [9.155, 7.853, 16.205], [7.734, 0.327, 18.605], [7.293, 5.968, 12.094], [6.141, 2.41, 14.521], [-0.29, 8.728, 11.992]]}, "notes_on_the_results": {"known_limit": "Where our DFT code holds a lanthanide's 4f shell in the core, it uses pslibrary's PAW files with an added f projector. That projector was set by agreement with VASP, so a repeat in VASP isn't wholly independent. "}, "run_times": ["melt and quench of 2 cells with the learned potential PET-MAD, 64 runs (154 atoms): 2,827 to 5,290 s each on 4 vCPUs (AMD EPYC).", "r²SCAN relaxation in our DFT code, 128 runs (154 atoms): 116 to 854 s each on 16 vCPUs (AMD EPYC, Intel Xeon).", "HSE06 single point in our DFT code, 4 runs (154 atoms): 492 to 603 s each on 16 vCPUs (AMD EPYC)."]}